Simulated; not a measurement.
{"formula": "HfTiO4", "space_group": "P-1", "property": "surface energy and band edges", "of": {"face": "(-1 1 1)", "termination": "O, with O at 0.09 Å and O at 0.34 Å beneath it as cut"}, "method": {"name": "r²SCAN on a slab, with HSE06 for the band edges that are marked so", "program": "dft", "known_error": "In our tests on ten faces, ionisation energies were on average 0.4 eV off in HSE06 and 0.8 in r²SCAN, and up to 1.1 and 1.7 too low (MgO), and seven faces' affinities 0.3 and 0.4 eV off on average, and up to 0.9 and 1.2; the surface energy is untested."}, "notes": ["The band edges are the crystal's own, and leave out the face's states in the gap.", "The cut breaks 9.1 Hf–O (2.09 to 2.25 Å) and 4.5 Ti–O (1.93 Å) bonds per nm², for the two new faces together.", "The slab is bare and stoichiometric. A learned potential (PET-OMat) chose its cut and starting positions, from which r²SCAN relaxed it, with its middle held. A reconstruction may have been missed.", "The values leave out spin–orbit coupling.", "The remaining notes are on the crystal's structure and ground state.", "In a wide-gap oxide of Ti, V, Nb, Ta, Mo or W, the gap in r²SCAN is typically 0 to 15% below the measured edge of absorption, by our tests."], "values": {"surface_energy_J_per_m2": 1.1, "ionisation_energy_eV": 7.79, "electron_affinity_eV": 4.15, "ionisation_energy_hse06_eV": 8.54, "electron_affinity_hse06_eV": 3.63, "gap_at_face_eV": 3.41, "filled_surface_states_above_valence_top_eV": 0.23, "tensile_surface_stress_averaged_over_directions_N_per_m": 2.7, "outer_atoms_move_out_from_slab_middle_A": {"O": 0.07}}, "structure": {"cell": {"a": 4.88, "b": 5.021, "c": 5.354, "alpha": 94.65, "beta": 92.22, "gamma": 94.22}, "sites": [["Hf", "2i", 0.0248, 0.2801, 0.2184], ["Ti", "2i", 0.473, 0.2427, 0.6911], ["O", "2i", 0.218, 0.0831, 0.8826], ["O", "2i", 0.2474, 0.5915, 0.0779], ["O", "2i", 0.2557, 0.524, 0.5628], ["O", "2i", 0.291, 0.0434, 0.3849]], "relaxed_in": "r²SCAN", "starting_structure": "an ordered model of a disordered alloy, made by putting other elements into a structure from the Materials Project or the Crystallography Open Database and relaxing it with the learned potential PET-OMat", "slab": {"atoms": 72, "thickness_A": 17.8, "surface_cell": {"a": 6.74, "b": 7.1, "gamma": 66.8}}}, "ground_state": {"method": "r²SCAN", "program": "dft", "energy_above_hull_meV_per_atom": 16, "magnetic_order": "none"}, "run_times": {"this_property": ["The learned potential PET-OMat, first guess at the structure, which DFT may not use (12 atoms): 9 s on 4 vCPUs (Intel Xeon).", "The learned potential PET-OMat, screening and relaxations of candidate slabs, 3 runs (at most 128 atoms): from 82 s (1 face) to 6.5 min (14 faces) on 16 vCPUs, summing to 9.6 min.", "r²SCAN relaxation in a fixed cell, 6 runs (cell with vacuum): from 20 s (36 atoms, 12 k-points, 6 steps) to 44 s (72 atoms, 9 k-points, 7 steps) on 16 vCPUs (AMD EPYC), summing to 2.9 min.", "r²SCAN single point, 6 runs (cell with vacuum): from 10 s (36 atoms, 20 k-points) to 29 s (60 atoms, 20 k-points) on 16 vCPUs (AMD EPYC), summing to 1.7 min.", "r²SCAN single point, 6 runs: from 5 s (12 atoms, 81 k-points) to 16 s (48 atoms, 4 k-points, cell with vacuum) on 4 vCPUs (AMD EPYC), summing to 54 s.", "r²SCAN single point with band energies, 3 runs (cell with vacuum): from 32 s (36 atoms, 20 k-points, bands at 38 k-points) to 56 s (60 atoms, 20 k-points, bands at 38 k-points) on 16 vCPUs (AMD EPYC), summing to 2.3 min.", "r²SCAN single point with band energies, 2 runs (12 atoms, bands at 1 k-point): 5 s (54 k-points) and 7 s (48 k-points) on 4 vCPUs (AMD EPYC).", "HSE06 single point with band energies (12 atoms, 48 k-points, bands at 4 k-points): 28 s on 16 vCPUs (AMD EPYC).", "HSE06 single point, 3 runs (cell with vacuum): from 1.8 min (24 atoms, 9 k-points) to 12 min (48 atoms, 4 k-points) on 16 vCPUs (AMD EPYC), summing to 20 min.", "Together these used 9.8 vCPU-hours.", "These runs were for 3 cuts of its faces together."]}}